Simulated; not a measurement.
{"formula": "NiPt3Ge", "space_group": "Pnma", "property": "orbital make-up of the electronic states", "method": {"name": "r²SCAN, with Löwdin's projections of the states", "program": "our DFT code", "known_error": "In our tests on 61 crystals, our DFT code and VASP agreed within 0.05 eV on a centre and 1 point on a share nine times in ten, but another choice of orbitals often changes a share by 10 to 60% of itself, and typically moves a centre by 0.1 eV, or by 0.3 for an early metal's d and 0.7 for a metal's p."}, "notes": ["Our DFT code projects the states on free atoms' orbitals, made orthogonal by Löwdin's method, and our own script averages over energy, so counts and shares are approximate.", "A shell's centre is the mean energy of the middle 80% of its filled states, over all its element's atoms, and its marks are the means around their 10% and 90% points. Its count includes its share of the bonds, so a formally empty shell has one too.", "Energies are from the Fermi level, and states are counted down to −12 eV, or −17 for Ge 4s and Ge 4p. A shell may have gaps between its marks, so its centre is a mean and needn't be a level. Weight in a distant band can pull a mark far out, and the centre too.", "Densities of states are of both spins, and are converged to about 5%, except beside narrow peaks and in dips. Those at the Fermi level are averaged over about 0.1 eV, so beside a steep edge they take in its tail.", "The rest of the states lies in shells that aren't named, such as most elements' outer s, or in no orbital, as between the atoms. Most metals' empty p shells aren't projected on, so their neighbours' counts and shares take in part of that weight.", "These states are calculated without spin–orbit coupling, which would split Pt 5d.", "The remaining notes are on the crystal's structure and ground state.", "r²SCAN can give a metal moments that are too large, or that the real one lacks, and can choose the wrong order."], "structure": {"cell": {"a": 5.331, "b": 3.919, "c": 13.847}, "sites": [["Ni", "4c", 0.1215, 0.25, 0.0419], ["Pt", "4c", 0.0938, 0.25, 0.8541], ["Pt", "4c", 0.1359, 0.25, 0.4469], ["Pt", "4c", 0.2431, 0.25, 0.2246], ["Ge", "4c", 0.1019, 0.25, 0.631]], "relaxed_in": "r²SCAN", "starting_structure": "a calculated one from the Alexandria database"}, "values": {"filled_shells": {"Ni 3d": {"electrons_per_atom": 8.8, "centre_eV": -2.03, "lower_mark_eV": -4.4, "upper_mark_eV": -0.6}, "Pt 5d": {"electrons_per_atom": 9.0, "centre_eV": -3.73, "lower_mark_eV": -6.2, "upper_mark_eV": -1.3}, "Ge 4s": {"electrons_per_atom": 1.5, "centre_eV": -9.9, "lower_mark_eV": -11.8, "upper_mark_eV": -2.2}, "Ge 4p": {"electrons_per_atom": 2.7, "centre_eV": -5.45, "lower_mark_eV": -7.7, "upper_mark_eV": -1.8}}, "states_at_the_fermi_level_per_eV_per_atom": 0.57, "mean_states_per_eV_per_atom_in_ranges_from_the_fermi_level": {"−1.5 to 0 eV": 0.98, "−0.3 to 0 eV": 0.53, "0 to 0.3 eV": 0.63, "0 to 1.5 eV": 0.46}, "shares_at_the_fermi_level_percent": {"Pt 5d": 44, "Ni 3d": 41, "Ge 4p": 6, "Ge 4s": 2, "the rest": 7}, "states_at_the_fermi_level_per_eV_per_atom_of_its_element": {"Ni 3d": 1.18, "Pt 5d": 0.41, "Ge 4s": 0.067, "Ge 4p": 0.17}}, "ground_state": {"method": "r²SCAN", "program": "our DFT code", "energy_above_hull_meV_per_atom": 63, "magnetic_order": "antiferromagnetic"}, "notes_on_the_results": {"notes": ["Within 1.5 eV of the Fermi level the density of states, per eV and atom and averaged over about 0.1 eV, is highest (1.42) at −1.40 eV. Within 1.5 eV of the Fermi level it is lowest (0.35) at +0.80 eV."]}, "run_times": {"this_property": ["Our DFT code, r²SCAN single point with density of states (40 atoms, 108 k-points, 595-point k-mesh for the density of states, spin-polarised): 13 min on 16 vCPUs (Intel Xeon)."]}}